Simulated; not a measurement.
{"step": "SiCl2CH3* → SiClCH3* + Cl*", "face": "Mo(110)", "about": "Part of a network of reactions for the thermal atomic layer deposition of Mo on itself. The slab was cut from the crystal at rev-vdW-DF2's lattice (a = 3.149 Å), and is 6.7 Å thick, with its lowest 50% of atoms held. In rev-vdW-DF2's tests of this slab with Cl, CO and an adatom, a finer k-mesh than the energies' moved an energy of adsorption by up to 0.03 eV (1.5%), a wider cell (where the site was the same) by 0.02 eV (0.8%), and more held layers by 0.02 eV (0.9%), where the percentages are of those energies' mean size. ", "method": "Plane-wave PAW DFT in our DFT code. rev-vdW-DF2 made the structures and vibrations, from starts that learned potentials proposed, and r²SCAN+rVV10, optB88-vdW and RPBE are single points on those structures. optB88-vdW is close kin to rev-vdW-DF2, so their agreement shows little, and RPBE has no dispersion, so it binds large fragments too weakly. A star marks what is adsorbed. Each fragment is alone in its cell on a clean face, where a film that grows is crowded and rough. Energies are electronic, with no zero-point energy unless they say so. The slab is Mo64, with its lowest 32 atoms held, in a cell of 1.12 nm² by 25 Å, with a dipole correction. Its k-mesh is 2×2 shifted for structures and 3×3 for energies, which are extrapolated from a Gaussian smearing of 0.2 eV. Each energy had a search for lower electronic states. rev-vdW-DF2's also tested for a magnet, and the other methods have spin only where it found one. Wavenumbers are with the slab held still, so by the reduced mass the stretch of a bond to one of its atoms is too low, by up to about half where that atom is much the lighter. Reactants and products are each at their lowest found, and apart, from runs that aren't among those timed here. Atoms count as bonded within 1.22 times the sum of their covalent radii plus 0.1 Å, and hollows of different stacking aren't told apart.", "search": "The learned potential PET-MAD began 18 scans and 40 guesses with the bonds half made, and refined the lowest, which it also tried at 24 other places. Another learned potential climbed from 32 copies of the lowest tops. DFT tried 3 of the lowest paths, and a lower one may exist. Moves between sites and conformers are taken to be faster than the step. One calculator jumped between all these structures, which is the likely cause of any warning on its trajectory's energy.", "known_errors": ["Against 15 barriers of small molecules on Ru, Rh, Ir and NiAl, derived from measurements (three are those of functionals that match molecular beams, one of them RPBE), the mean absolute error was 0.41 eV (46% of the mean size) in rev-vdW-DF2, 0.50 (55%) in r²SCAN+rVV10, 0.35 (39%) in optB88-vdW and 0.16 (18%) in RPBE. On average rev-vdW-DF2 put the 7 from the gas 0.56 eV (77%) too low, the 5 splittings on the surface 0.29 eV (31%) too low and the 3 recombinations 0.28 eV (22%) too high. In rev-vdW-DF2, 29 differences between them of over 0.2 eV (0.87 on average) were 58% off, and 86% had the right sign. So rev-vdW-DF2 missed our pass mark (0.2 eV and 25%, with differences under 50% off and 85% right in sign). RPBE met it. Trends between faces are barely tested. No measured case had a halogen, a precursor or a large ligand, or was on Mo or a silicide.", "A random 162 steps were searched again on PET-MAD alone, about three times as hard and from another seed. In rev-vdW-DF2 its top was over 0.1 eV lower (about 14% of a typical barrier) in 24, and that much higher in 11. Only 10 of the lower ones were converged saddles that lead to the products, and those were at most 0.5 eV lower.", "As a test of the program alone, VASP made r²SCAN+rVV10 single points on the same structures for 1099 steps of smaller fragments without spin. Its barriers differed from our DFT code's by a mean 0.004 eV (0.6% of their mean size), and by at most 0.03."], "outcome": "The top is a saddle that was converged on DFT's forces, with a negative curvature along its mode. DFT relaxations from its two sides gave the structures before and after it. Those could stop at 0.05 eV/Å, so either may be a shelf and no true minimum.", "top_above_the_reactants_eV": {"rev-vdW-DF2": -0.01, "r²SCAN+rVV10": 0.02, "optB88-vdW": -0.01, "RPBE": 0.07, "range": "0.08 eV, of values near zero (0.03 eV without RPBE)"}, "reaction_energy_eV": {"rev-vdW-DF2": -0.5, "r²SCAN+rVV10": -0.59, "optB88-vdW": -0.45, "RPBE": -0.45, "range": "0.14 eV, 28% of their mean size (0.14 eV without RPBE)", "signs": "agree"}, "rates": {"about": "By transition-state theory, at kT/h over the highest in free energy of the top and the two sides, with no tunnelling, diffusion or count of equivalent paths. Where two fragments meet, a constant is per site, and is to be multiplied by both coverages. The adsorbate's atoms vibrate harmonically on a rigid slab, with imaginary modes and those under 50 cm⁻¹ raised to that, which understates the entropy of what is loosely bound.", "°C": [200, 300, 400], "forward": {"rev-vdW-DF2_zero_point_change_to_the_top_eV": -0.02, "rev-vdW-DF2_prefactor_over_the_top_at_300_°C_per_s": "5.0e+12", "log10_rate_constant_per_s": {"rev-vdW-DF2": [13.0, 13.0, 12.9], "r²SCAN+rVV10": [12.6, 12.7, 12.7], "optB88-vdW": [13.0, 12.9, 12.9], "RPBE": [12.2, 12.3, 12.4], "range": [0.8, 0.7, 0.5], "range_without_RPBE": [0.4, 0.3, 0.2]}}, "backward": {"rev-vdW-DF2_zero_point_change_to_the_top_eV": 0.0, "rev-vdW-DF2_prefactor_over_the_top_at_300_°C_per_s": "1.3e+13", "log10_rate_constant_per_s": {"rev-vdW-DF2": [7.8, 8.8, 9.5], "r²SCAN+rVV10": [6.5, 7.7, 8.5], "optB88-vdW": [8.4, 9.2, 9.9], "RPBE": [7.6, 8.6, 9.3], "range": [1.9, 1.5, 1.4], "range_without_RPBE": [1.9, 1.5, 1.4]}}}, "in_rev-vdW-DF2": {"apart": {"SiCl2CH3*": "Si to 3 Mo; Cl to 1 Mo (×2)", "SiClCH3*": "C to 1 Mo; Si to 3 Mo", "Cl*": "Cl to 3 Mo"}, "along_the_path": {"before": {"eV_against_the_top_on_the_structures_mesh": 0.0, "parting_Si5–Cl6_Å": 2.46, "bonded": "Si to 2 Mo; Cl to 2 Mo; Cl to 1 Mo"}, "top": {"eV_against_the_top_on_the_structures_mesh": 0.0, "parting_Si5–Cl6_Å": 2.51, "bonded": "Si to 2 Mo; Cl to 2 Mo; Cl to 1 Mo"}, "after": {"eV_against_the_top_on_the_structures_mesh": -2.27, "parting_Si5–Cl6_Å": 4.99, "bonded": "Si to 4 Mo; Cl to 3 Mo (×2)"}}, "at_the_top": {"bonds_to_the_slab_Å": {"Si5–Mo(s)": [2.4, 3.03], "Cl6–Mo(s)": [2.58, 2.63], "Cl7–Mo(s)": [2.61]}, "own_bonds_Å": {"C1–H2": 1.1, "C1–H3": 1.1, "C1–H4": 1.1, "C1–Si5": 1.88, "Si5–Cl6": 2.51, "Si5–Cl7": 2.24}, "bader_charge_e": -0.62, "bader_charges_e": {"C1": -0.72, "H2": 0.03, "H3": 0.04, "H4": 0.04, "Si5": 1.33, "Cl6": -0.64, "Cl7": -0.71}, "work_function_eV": {"clean": 4.84, "with_it": 4.37}, "d_band_centre_of_the_bonded_atoms_when_clean_eV": -0.21, "largest_move_of_a_slab_atom_Å": 0.11, "wavenumbers_cm-1": "33i 52 59 72 123 132 147 151 187 217 268 332 679 731 765 1216 1389 1392 2942 3021 3039", "structure_Å": "C1 0.00 0.00 3.97; H2 -0.61 0.91 3.97; H3 1.03 0.27 4.24; H4 -0.39 -0.70 4.72; Si5 0.01 -0.74 2.25; Cl6 -2.38 -1.52 2.25; Cl7 0.89 -2.74 2.72; Mo(s) 0.89 -2.69 0.11; Mo(s) 0.00 -0.05 -0.05; Mo(s) -1.82 -2.71 0.03; Mo(s) -2.81 -0.10 0.08"}}, "notes": ["Past the top further bonds part, to give SiCH3* + 2 Cl*, so the path doesn't end at the equation's products, and any backward rate follows only from detailed balance."], "run_times": ["a search for a fragment's poses with the learned potential PET-MAD (71 atoms): 512 s on 16 vCPUs (Intel Xeon).", "a search for a step's saddles with the learned potential PET-MAD (71 atoms): 1,080 s on 16 vCPUs (Intel Xeon).", "rev-vdW-DF2 search for a saddle and its ends in our DFT code, with the learned potential PET-MAD choosing the steps, 2 runs (71 atoms): 616 to 708 s each on 16 vCPUs (AMD EPYC).", "rev-vdW-DF2 relaxation of a slab in our DFT code (64 atoms): 29 s on 16 vCPUs (AMD EPYC).", "rev-vdW-DF2 single point on a slab in our DFT code, with a search for lower electronic states, 3 runs (64 to 71 atoms): 20 to 281 s each on 16 vCPUs (AMD EPYC).", "r²SCAN+rVV10 single point on a slab in our DFT code, with a search for lower electronic states, 2 runs (64 to 71 atoms): 166 to 456 s each on 16 vCPUs (AMD EPYC, Intel Xeon).", "optB88-vdW single point on a slab in our DFT code, with a search for lower electronic states, 2 runs (64 to 71 atoms): 41 to 340 s each on 16 vCPUs (AMD EPYC, Intel Xeon).", "RPBE single point on a slab in our DFT code, with a search for lower electronic states, 2 runs (64 to 71 atoms): 44 to 45 s each on 16 vCPUs (AMD EPYC).", "searches for saddles and their ends with a learned potential, and not DFT (71 atoms): 11 s on one shared H100.", "rev-vdW-DF2 force constants of an adsorbate by finite differences in our DFT code, 2 runs (71 atoms): 581 to 738 s each on 16 vCPUs (AMD EPYC, Intel Xeon)."]}